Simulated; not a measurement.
{"formula": "C12H12CoN4O4", "space_group": "C2/c", "property": "Bader charges", "method": {"name": "r²SCAN+rVV10, with Bader's analysis of the density", "program": "our DFT code", "known_error": "In our tests on over 100 crystals, our DFT code's and VASP's mean charges of an element differed by 0.01 e in the median, and by about 0.3 e at most, in perchlorates, where our DFT code's match a calculation with all the electrons."}, "notes": ["Sites are numbered by element in the order of the structure's list, and are given only where an element's atoms differ by 0.05 e or more.", "A Bader charge is not an oxidation state: in a salt it's usually smaller, and in an alloy it also counts how the atoms share the space.", "Our own script averages the atoms' charges, and gives any maximum of the density on a bond between two like atoms of a non-metal or metalloid to those atoms.", "The remaining notes are on the crystal's structure and ground state.", "Without a U, the gap in r²SCAN+rVV10 of a compound with moments on an open d shell can be several times too narrow.", "r²SCAN+rVV10 can choose the wrong magnetic order, or give one to a crystal that really has none."], "structure": {"cell": {"a": 14.034, "b": 10.635, "c": 8.416, "beta": 94.67}, "sites": [["Co", "4e", 0, 0.1676, 0.25], ["C", "8f", 0.0464, 0.0305, 0.5376], ["C", "8f", 0.0554, 0.3509, 0.0114], ["C", "8f", 0.1078, 0.4248, 0.9164], ["C", "8f", 0.1867, 0.3084, 0.1879], ["C", "8f", 0.205, 0.4421, 0.9622], ["C", "8f", 0.2444, 0.3848, 0.0981], ["O", "8f", 0.0765, 0.1251, 0.4656], ["O", "8f", 0.0846, 0.0174, 0.1617], ["N", "8f", 0.0924, 0.2927, 0.1452], ["N", "8f", 0.2249, 0.2508, 0.3208], ["H", "8f", 0.0204, 0.3357, 0.5181], ["H", "8f", 0.0742, 0.469, 0.8104], ["H", "8f", 0.1808, 0.1039, 0.8615], ["H", "8f", 0.1872, 0.1863, 0.3779], ["H", "8f", 0.2042, 0.2427, 0.6512], ["H", "8f", 0.2499, 0.4976, 0.8906]], "relaxed_in": "r²SCAN+rVV10", "starting_structure": "a measured one from the Crystallography Open Database"}, "values": {"mean_charges_e": {"Co": 1.38, "C": 0.54, "O": -1.25, "N": -1.32, "H": 0.21}, "charges_of_unlike_sites_e": {"C1": 1.73, "C2": 0.48, "C3": -0.03, "C4": 1.07, "C5": -0.03, "C6": -0.02, "H1": 0.07, "H2": 0.05, "H3": 0.08, "H4": 0.49, "H5": 0.44, "H6": 0.1}, "mean_basin_volumes_Å3": {"Co": 9.5, "C": 9.4, "O": 15.0, "N": 14.7, "H": 5.3}}, "ground_state": {"method": "r²SCAN+rVV10", "program": "our DFT code", "energy_above_hull_meV_per_atom": 162, "magnetic_order": "antiferromagnetic"}, "notes_on_the_results": {"notes": ["The basins leave out 3% of the cell, where the density is under 0.001 electrons per bohr³.", "The remaining notes are on the crystal's structure and ground state.", "Its volume ends 6% smaller than in the measured structure from which it began. The calculation leaves out thermal and zero-point expansion."]}, "run_times": {"this_property": ["Our DFT code, r²SCAN+rVV10 single point with Bader charges (66 atoms, 72 k-points, spin-polarised): 2.0 min on 16 vCPUs (AMD EPYC)."]}}